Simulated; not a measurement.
{"formula": "C20H44Li2N4", "space_group": "P-1", "property": "point defect", "of": {"defect": "S on N's site", "site": ["N", "2i", 0.1058, 0.5856, 0.2078]}, "method": {"name": "r²SCAN+rVV10 supercell at one k-point, searched from several starting structures in PBEsol, corrected for its size, and set against HSE06's band edges", "program": "VASP 6.6.1, with our DFT code for the band edges and the permittivity, and pydefect 0.10.1 for the correction"}, "notes": ["Charges from +1 to −1 were calculated, in a supercell of 140 atoms whose images lie 9.5 Å apart. There, at one mean-value k-point, away from Γ, VASP relaxed twelve defect structures with PBEsol, and then, with r²SCAN+rVV10, the best at each charge that the defect held. A relaxation stops, often at its first step in the second functional, once it is predicted to gain under 4 meV more in the first or 8 meV in the second, and that gain is counted. One that runs out of steps may have up to 50 meV left. The size correction (after Kumagai and Oba) uses a static permittivity of 2.8 to 3.0 by axis. Of two sites it is on the one that is lowest at a charge of +1, by 2.10 eV in PBEsol. Its other charges were started only there, and on another site its levels may differ.", "Only the nearest neighbours are listed, so longer bonds may be left out.", "The remaining notes are on the crystal's structure and ground state.", "The gap in r²SCAN+rVV10 is typically 20 to 30% too narrow, by our tests."], "caution": "Some of these results are doubtful; see the notes after them.", "structure": {"cell": {"a": 7.674, "b": 8.805, "c": 9.04, "alpha": 108.26, "beta": 111.68, "gamma": 91.66}, "sites": [["Li", "2i", 0.0519, 0.3752, 0.0087], ["C", "2i", 0.0004, 0.4388, 0.6948], ["C", "2i", 0.043, 0.2803, 0.5921], ["C", "2i", 0.0923, 0.0109, 0.9886], ["C", "2i", 0.1399, 0.8369, 0.5296], ["C", "2i", 0.1853, 0.5558, 0.8068], ["C", "2i", 0.2572, 0.2382, 0.2498], ["C", "2i", 0.2627, 0.8544, 0.4348], ["C", "2i", 0.2862, 0.6871, 0.3296], ["C", "2i", 0.3513, 0.191, 0.0186], ["C", "2i", 0.4223, 0.709, 0.2486], ["N", "2i", 0.1058, 0.5856, 0.2078], ["N", "2i", 0.1878, 0.1803, 0.0639], ["H", "2i", 0.0647, 0.9706, 0.8536], ["H", "2i", 0.0854, 0.5089, 0.4011], ["H", "2i", 0.1257, 0.3059, 0.5241], ["H", "2i", 0.1324, 0.2267, 0.6822], ["H", "2i", 0.1105, 0.9549, 0.5938], ["H", "2i", 0.1389, 0.2401, 0.2889], ["H", "2i", 0.1625, 0.6755, 0.8745], ["H", "2i", 0.1884, 0.9346, 0.0448], ["H", "2i", 0.1958, 0.9189, 0.3473], ["H", "2i", 0.2186, 0.7887, 0.6291], ["H", "2i", 0.2614, 0.5736, 0.7309], ["H", "2i", 0.2784, 0.5091, 0.9014], ["H", "2i", 0.3062, 0.1407, 0.8811], ["H", "2i", 0.3332, 0.362, 0.3018], ["H", "2i", 0.3532, 0.1608, 0.3032], ["H", "2i", 0.359, 0.6293, 0.425], ["H", "2i", 0.3651, 0.7728, 0.1592], ["H", "2i", 0.4018, 0.9268, 0.5244], ["H", "2i", 0.4165, 0.3176, 0.0637], ["H", "2i", 0.4494, 0.5925, 0.1792], ["H", "2i", 0.4605, 0.1249, 0.077], ["H", "2i", 0.4412, 0.2201, 0.6548]], "relaxed_in": "r²SCAN+rVV10", "starting_structure": "a measured one from the Crystallography Open Database"}, "values": {"stable_charges": null, "transition_levels": null, "formation_energy_with_fermi_level_at_valence_band_top_eV": null, "formation_energy_with_fermi_level_in_mid_gap_eV": null}, "ground_state": {"method": "r²SCAN+rVV10", "program": "our DFT code", "energy_above_hull_meV_per_atom": 102, "magnetic_order": "none"}, "notes_on_the_results": {"notes": ["The band edges are HSE06's, by our DFT code, 4.3 eV apart. Aligned by the mean electrostatic potential, HSE06's valence-band top lies 0.54 eV below r²SCAN+rVV10's, and its conduction-band bottom 0.40 eV above r²SCAN+rVV10's, whose gap is 3.40 eV with the supercell's settings. Unless it is said below, a deep level stays put while those edges move, so its depth changes by that edge's shift.", "The defect's levels aren't settled, since at a charge of −1 a run didn't finish or didn't settle.", "The study goes on without counting those runs of the defect, so none of the numbers below is settled. As the Fermi level rises through the gap, the defect's charge goes from +1 to 0, then −1. (+1/0) lies 2.17 eV above the valence-band top and 2.17 eV below the conduction-band bottom. (0/−1) lies 2.96 eV above the valence-band top and 1.37 eV below the conduction-band bottom. A missing state could only deepen the donor level.", "At a charge of +1, it has 2 C at 1.83 Å, where N had 2 C at 1.46 Å. At a charge of 0, with one unpaired electron and 71% of the atoms' spin on two C and one S, it has 2 C at 1.92 Å and 2 Li at 2.24 to 2.29 Å, where N had 2 C at 1.46 Å and 2 Li at 2.03 Å. At a charge of −1, it has 1 C at 1.81 Å, where N had 2 C at 1.46 Å (of which 1 C is now 3.47 Å away), and lies 1.1 Å off the site, and 4 H atoms have moved 1.0 to 1.2 Å off their sites.", "Formation energy, not settled: 2.76 eV with the Fermi level in mid-gap (0.59 eV at the valence-band top and 1.38 eV at the conduction-band bottom), with chemical potentials, counted from the elements at 0 K, of −1.63 eV for S and −0.49 eV for N, in equilibrium with elemental C, solid CH₄ from the Materials Project, solid NH₃ from the Materials Project, solid Li₂CN₂ from the Materials Project and solid Li₂S from the Materials Project. By these energies the crystal can't form from H₂ and N₂ at 1000 K and 1 bar (−0.71 eV for H and −1.03 eV for N), so, of the growths that its competing phases allow, the one that needs the least of those gases is taken, whether or not it is the best. These energies put the crystal 102 meV per atom above its competing phases of other formulas, so it is taken as level with them, which narrows the chemical potentials' range or fixes them.", "At a charge of +1 the defect can capture an electron from the conduction-band bottom, which frees 2.17 eV. Its luminescence isn't settled, since its levels aren't, so these numbers are only for information. The atoms then move, by 2.6 amu^½ Å in mass-weighted distance, and give 0.55 eV to phonons, so the emission peaks at 1.62 eV. Of that relaxation, 0.08 eV is the correction for the cell's size, mostly for the ions' polarisation beyond it. The motion and its forces are only those within the cell. By the forces that set off that motion, the phonons' mean energy is 69 meV, and so the Huang–Rhys factor is 8.0. That makes the band 0.46 eV wide at half its height in the cold, and 0.49 eV at 300 K. The two states' parabolas cross 1.2 eV up, which is the classical barrier to capture without light. Any error in HSE06's gap passes into these energies.", "At a charge of −1 at least one starting structure didn't settle, or rearranged the whole cell, and is left out.", "The remaining notes are on the crystal's structure and ground state.", "Its volume ends 6% smaller than in the measured structure from which it began. The calculation leaves out thermal and zero-point expansion."], "on_the_method": {"known_error": "Twenty donors' levels were 0.15 eV from measured ones on average, but the seven deeper than 0.1 eV were 0.4 off and the worst 1.4; formation energies were 0.5 eV off for Schottky and Frenkel pairs, nearly all in halides, and a like calculation of neutral oxygen vacancies was 0.8 eV off."}}, "run_times": {"this_property": ["Our DFT code, r²SCAN single point, 2 runs (70 atoms): 7 s (3×3×3 k-mesh) and 21 s (80 k-points) on 16 vCPUs (AMD EPYC).", "Our DFT code, r²SCAN single point with band energies, 3 runs (70 atoms, 3×3×3 k-mesh): from 16 s (bands at 59 k-points) to 35 s (bands at 107 k-points) on 16 vCPUs (AMD EPYC), summing to 73 s.", "Our DFT code, HSE06 single point with band energies (70 atoms, 12 k-points, bands at 3 k-points): 2.4 min on 16 vCPUs (AMD EPYC).", "Our DFT code, r²SCAN single point with band energies (70 atoms, 36 k-points, bands at 4 k-points): 6 s on 16 vCPUs (AMD EPYC).", "Our DFT code, r²SCAN DFPT Γ-point phonons, permittivity and Born charges with their ground state (70 atoms, 3×3×3 k-mesh, further k-points of its own for the field's response): 1.7 min on 16 vCPUs (AMD EPYC).", "pydefect, finite-size charge corrections, 14 runs: 2 to 3 s each on 4 vCPUs (AMD EPYC), summing to 30 s.", "Its runs, timed or not, include those on the perfect crystal, and any on an element, but not those behind its hull of competing phases."]}}